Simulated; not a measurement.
{"formula": "RbK2Rh3F12", "space_group": "R-3m", "property": "electric field gradients and quadrupole couplings", "method": {"name": "r²SCAN", "program": "dft", "known_error": "In our tests on 74 crystals, 83 quadrupole couplings of various elements lay typically 10% from the measured ones, and within 25% four times in five, though small ones can be far off."}, "notes": ["The gradients are for atoms at rest. Vzz is the tensor's principal value of largest size. A coupling is the size of eQVzz/h, for the isotope's tabulated quadrupole moment Q (Stone, IAEA, INDC(NDS)-0833, 2021). A site's number counts its element's sites in the structure's order.", "The remaining notes are on the crystal's structure and ground state.", "In our tests on compounds of Rh, Ir, Pd, Pt or Au with oxygen or a halogen, the gap in r²SCAN was typically 30 to 50% narrower than HSE06's, which may itself be too wide."], "values": {"sites": {"Rb": {"Vzz_1e21_V_per_m2": 6.12, "asymmetry": 0.0, "isotope": "87Rb", "quadrupole_coupling_size_MHz": 19.8, "highest_NQR_line_MHz": 9.88}, "K": {"Vzz_1e21_V_per_m2": -1.75, "asymmetry": 0.0, "Vzz_axis": "along c", "isotope": "39K", "quadrupole_coupling_size_MHz": 2.56, "highest_NQR_line_MHz": 1.28}, "Rh": {"Vzz_1e21_V_per_m2": -13.0, "asymmetry": 0.04}, "F1": {"Vzz_1e21_V_per_m2": 16.2, "asymmetry": 0.7}, "F2": {"Vzz_1e21_V_per_m2": 17.1, "asymmetry": 0.06}}}, "structure": {"cell": {"a": 7.332, "c": 18.406}, "sites": [["Rb", "3a", 0, 0, 0], ["K", "6c", 0, 0, 0.3737], ["Rh", "9d", 0.5, 0, 0.5], ["F", "18h", 0.1357, 0.8643, 0.1435], ["F", "18h", 0.1359, 0.8641, 0.7292]], "relaxed_in": "r²SCAN", "starting_structure": "a calculated one from the Alexandria database"}, "ground_state": {"method": "r²SCAN", "program": "dft", "energy_above_hull_meV_per_atom": 26, "magnetic_order": "none"}, "run_times": {"this_property": ["r²SCAN single point with electric field gradients (18 atoms, 5×5×5 k-mesh): 17 s on 4 vCPUs (Intel Xeon)."]}}